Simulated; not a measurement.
{"title": "Later ligand exchange, on hydroxylated α-Al₂O₃(0001), with 15.3 bridging OH per nm²: first SiH(NMe₂)₃ binds at O–H and loses NMe₂ as HNMe₂; and in this step the grafted group loses NMe₂ as HNMe₂ to another O–H", "sort": "later ligand exchange", "process": "Steps of this sort occur in a precursor's half-cycle of atomic layer deposition. These molecules and this surface are one of many combinations that were calculated for comparison, and need not be a working process.", "equation": "O–H* + O–SiH(NMe₂)₂* → (O)₂SiH(NMe₂)* + HNMe₂", "notation": "A star marks what is bound to the surface. The atoms before a grafted atom count the surface's hydrogens that its ligands have taken, and it may be bonded to more. NMe₂ is dimethylamido.", "surface": "hydroxylated α-Al₂O₃(0001), with 15.3 bridging OH per nm², carrying the product of O–H* + SiH(NMe₂)₃ → O–SiH(NMe₂)₂* + HNMe₂. Its Si atom is bonded to one O of the face's own", "molecules": ["SiH(NMe₂)₃, tris(dimethylamino)silane (3DMAS)", "HNMe₂, dimethylamine"], "series": [{"series": "on several surfaces: first SiH(NMe₂)₃ binds at X–H and loses NMe₂ as HNMe₂; and in this step the grafted group loses NMe₂ as HNMe₂ to another X–H", "what_changes": "the surface", "here": "hydroxylated α-Al₂O₃(0001), with 15.3 bridging OH per nm²"}, {"series": "on hydroxylated α-Al₂O₃(0001), with 15.3 bridging OH per nm²: first SiHL₃ binds at O–H and loses L as HL; and in this step the grafted group loses L as HL to another O–H", "what_changes": "the ligand L", "here": "NMe₂"}, {"series": "on hydroxylated α-Al₂O₃(0001), with 15.3 bridging OH per nm²: first a precursor of Si binds at O–H and loses NMe₂ as HNMe₂; and in this step the grafted group loses NMe₂ as HNMe₂ to another O–H", "what_changes": "the rest of the precursor", "here": "SiH(NMe₂)₃"}, {"series": "on hydroxylated α-Al₂O₃(0001), with 15.3 bridging OH per nm²: SiH(NMe₂)₃ loses one NMe₂ after another, the first as it arrives from the gas", "what_changes": "the number of ligands already lost", "here": 1}], "method": {"slab": "The slab was cut from the bulk crystal, with 4 Al–O₃–Al layers, of which the lowest is held. Each outer Al was replaced by three H. Its back is bare and relaxed. The cell has r²SCAN+rVV10's own lattice constants. For this record DFT relaxed all but the 35 held atoms of the slab's 173 (Al₄₉SiC₄H₃₃N₂O₈₄), in a periodic cell of 12.58 by 12.58 Å at 120° (1.37 nm²) that is 25 Å high.", "dft": "Plane-wave PAW DFT in our DFT code, with a cutoff of 540 eV (around which the plane waves fade out), the Γ point alone, Gaussian smearing of 0.01 eV and a dipole correction. Each gas is one molecule in a box, at the same cutoff. Structures were converged on r²SCAN+rVV10's own forces, to 0.03 eV/Å unless a doubt says otherwise, by our optimiser, in which a learned potential only chooses the next point. Each energy is then a single point with a search for lower electronic states, magnetic ones included. The values in HSE06-D3(BJ), rev-vdW-DF2, RPBE and ωB97M-V are such single points on r²SCAN+rVV10's structures, and not those methods' own minima or saddles. RPBE has no dispersion term, so can put a state that dispersion binds, as it does a large adsorbed molecule, far too high.", "search": "Paths were searched with the potential PET-MAD (PET-MAD-S 1.6, learned from r²SCAN without spin), with D3(BJ) added. From 18 choices of reacting atoms it relaxed 203 poses with the bonds half made, tried to climb from 32 of them to saddles, and drove the bonds from 20 other starts, and found 44 paths, repeats included. The choices were of these sorts: at an OH bonded to two Al, with that group's own hydrogen; at an OH bonded to two Al, with the proton of a neighbour, an OH bonded to two Al. A second learned potential made 178 further searches for saddles. The path that is given began as the second potential's proposal. 9 of the lowest paths were then tried in DFT. The record gives one that runs downhill from the gas if there is one, and otherwise the lowest, preferring those without side reactions. Each saddle has a negative curvature in DFT, and was followed down on both sides. A lower path, or another reaction altogether, may exist.", "zero_point_terms": "They are harmonic, from the vibrations of 15 atoms at and around the reacting bonds, with all the others held. Each is for r²SCAN+rVV10's own states, and needn't suit a method whose value is between others. None is given for a value whose free molecule isn't wholly among those atoms. ", "warnings": "The optimiser's points go through the program's interface for dynamics, which can warn of a trajectory's energy whenever the search jumps to an unrelated structure. A real change of electronic state at a given structure shows against its single point, and is then listed as a doubt."}, "known_errors": ["This sort of step missed our check against measurements. Against 4 measured apparent activation energies, of silanes with silica's OH and of water with Al–CH₃, with zero-point terms added, r²SCAN+rVV10 was off by 0.27 eV on average (31% of their mean size), and too low in 2. On the same structures the error was 0.26 eV (30%) in HSE06-D3(BJ), 0.28 eV (33%) in rev-vdW-DF2, 0.48 eV (56%) in RPBE. Of 5 differences over 0.3 eV between those cases, r²SCAN+rVV10 had the right sign in 3, and was off by 0.45 eV (55%) on average. One reference was measured in supercritical CO₂, and one is our slope through two measured rates. No barrier of a metal precursor, or on a nitride, was checked. As a rough test of energies, one molecule's ligand exchanges in r²SCAN+rVV10 released this share of a whole cycle's measured heat, which includes the film's condensation: 72% for Al₂O₃.", "In 97 random steps of this kind, searched with one potential, a second search with twice the tries found a path more than 0.1 eV lower, or one with no barrier, in 16, where barriers averaged 0.9 eV. Three slower ones hadn't ended, and neither search can find a mechanism that wasn't among its routes.", "On our structures, mostly of non-metals, VASP's single points repeated 133 of r²SCAN+rVV10's barriers to 0.008 eV on average (1% of their mean size), and 159 reaction energies to 0.012 eV (1%). A finer k-mesh moved such values by under 0.01 eV on average (under 1%), and by 0.17 eV at most.", "Energies are electronic ones, extrapolated to no smearing, with no zero-point, thermal or entropy terms and no spin–orbit coupling. They hold for this slab and coverage, and the slab's size wasn't varied for this case."], "doubts": ["Some of these results are doubtful; see the notes after them."], "reacting_bonds": {"site_and_mechanism": "at an OH bonded to two Al, with the proton of a neighbour, an OH bonded to two Al", "bonds_to_form": ["H135–N166", "Si154–O128"], "bonds_to_break": ["O124–H135"], "bonds_free_to_break_or_stay": ["Si154–N166"]}, "outcome": "One saddle was found on the path.", "values": [{"quantity": "barrier", "definition": "The energy of the saddle less that of the surface before the step. The path itself starts 0.15 eV above the latter, and no barrier between those two was calculated.", "eV": {"r²SCAN+rVV10": 0.88, "HSE06-D3(BJ)": 0.89, "rev-vdW-DF2": 0.76, "RPBE": 0.97, "ωB97M-V": 1.01}, "agreement": "The slab's 4 methods with dispersion span 0.25 eV, or 28% of r²SCAN+rVV10's value.", "zero_point_term_to_add_eV": {"r²SCAN+rVV10": -0.08}}, {"quantity": "reverse barrier", "definition": "The energy of the saddle less that of the path's end.", "eV": {"r²SCAN+rVV10": 0.68, "HSE06-D3(BJ)": 0.72, "rev-vdW-DF2": 0.55, "RPBE": 0.58, "ωB97M-V": 0.79}, "agreement": "The slab's 4 methods with dispersion span 0.24 eV, or 35% of r²SCAN+rVV10's value.", "zero_point_term_to_add_eV": {"r²SCAN+rVV10": -0.15}}, {"quantity": "reaction energy", "definition": "The energy of the products apart less that of the surface before the step. It's negative where the step releases energy. The surface after was relaxed from this path's end, and may not be in its lowest form.", "eV": {"r²SCAN+rVV10": 0.65, "HSE06-D3(BJ)": 0.59, "rev-vdW-DF2": 0.61, "RPBE": -0.29, "ωB97M-V": 0.65}, "agreement": "The slab's 4 methods with dispersion agree on the sign, and span 0.06 eV, or 9% of r²SCAN+rVV10's value. RPBE, without dispersion, has the opposite sign to r²SCAN+rVV10."}, {"quantity": "reaction energy to the lowest product found", "definition": "The same equation's energy, to the lowest product of a separate search over sites and conformers, which a learned potential proposed and DFT relaxed. No path to that product was calculated. This case's series take this value. Its route or site, before it relaxed: with the Si set on two O of the face's, in a search over the places beside its anchor. In it O133 is bonded to Si154, Al107 and Al105; Si154 is bonded to H155, O114, O133 and N166.", "eV": {"r²SCAN+rVV10": 0.18, "HSE06-D3(BJ)": 0.16, "rev-vdW-DF2": 0.12, "RPBE": -0.74, "ωB97M-V": 0.2}, "agreement": "The slab's 4 methods with dispersion agree on the sign, and span 0.08 eV, or 44% of r²SCAN+rVV10's value. RPBE, without dispersion, has the opposite sign to r²SCAN+rVV10."}, {"quantity": "reaction energy before anything leaves", "definition": "The energy of the path's end less that of the surface before the step.", "eV": {"r²SCAN+rVV10": 0.2, "HSE06-D3(BJ)": 0.18, "rev-vdW-DF2": 0.21, "RPBE": 0.4, "ωB97M-V": 0.22}, "agreement": "The slab's 4 methods with dispersion agree on the sign, and span 0.04 eV, or 20% of r²SCAN+rVV10's value. RPBE, without dispersion, has the same sign as r²SCAN+rVV10.", "zero_point_term_to_add_eV": {"r²SCAN+rVV10": 0.07}}, {"quantity": "desorption energy of what leaves", "definition": "The energy of the products apart less that of the path's end. It includes the surface's relaxation afterwards, and no barrier to it was searched for.", "eV": {"r²SCAN+rVV10": 0.45, "HSE06-D3(BJ)": 0.41, "rev-vdW-DF2": 0.4, "RPBE": -0.69, "ωB97M-V": 0.43}, "agreement": "The slab's 4 methods with dispersion agree on the sign, and span 0.05 eV, or 11% of r²SCAN+rVV10's value. RPBE, without dispersion, has the opposite sign to r²SCAN+rVV10."}], "rate_constants": {"about": "log₁₀ of rates in s⁻¹ over one saddle at one site, by harmonic transition-state theory. Each takes its method's energies, and r²SCAN+rVV10's quantum vibrations of the atoms that the zero-point terms cover, with those under 50 cm⁻¹ raised to that. The spread is that of the methods with dispersion. It isn't the whole error, since tunnelling, other paths, anharmonic motion and the other atoms' entropy are left out. None is given where a barrier is too low for the theory, or from a molecule that the method binds by under 3kT. They haven't been checked against measurements, and aren't rates of growth or etching.", "tables": [{"of": "From the surface before the step over the saddle. ", "rates": [{"celsius": 100, "log10_per_second": {"r²SCAN+rVV10": 1.7, "HSE06-D3(BJ)": 1.5, "rev-vdW-DF2": 3.4, "RPBE": 0.5, "ωB97M-V": 0.0}, "spread_in_decades": 3.4}, {"celsius": 200, "log10_per_second": {"r²SCAN+rVV10": 4.0, "HSE06-D3(BJ)": 3.8, "rev-vdW-DF2": 5.3, "RPBE": 3.0, "ωB97M-V": 2.6}, "spread_in_decades": 2.7}, {"celsius": 300, "log10_per_second": {"r²SCAN+rVV10": 5.4, "HSE06-D3(BJ)": 5.3, "rev-vdW-DF2": 6.5, "RPBE": 4.6, "ωB97M-V": 4.3}, "spread_in_decades": 2.2}, {"celsius": 400, "log10_per_second": {"r²SCAN+rVV10": 6.4, "HSE06-D3(BJ)": 6.3, "rev-vdW-DF2": 7.3, "RPBE": 5.7, "ωB97M-V": 5.5}, "spread_in_decades": 1.8}]}, {"of": "Backwards from the path's end over the saddle. The molecule can desorb instead, so this doesn't rank gases by how readily they react.", "rates": [{"celsius": 100, "log10_per_second": {"r²SCAN+rVV10": 5.6, "HSE06-D3(BJ)": 5.2, "rev-vdW-DF2": 7.4, "RPBE": null, "ωB97M-V": 4.2}, "spread_in_decades": 3.2}, {"celsius": 200, "log10_per_second": {"r²SCAN+rVV10": 7.2, "HSE06-D3(BJ)": 6.8, "rev-vdW-DF2": 8.6, "RPBE": null, "ωB97M-V": 6.1}, "spread_in_decades": 2.5}, {"celsius": 300, "log10_per_second": {"r²SCAN+rVV10": 8.2, "HSE06-D3(BJ)": 7.9, "rev-vdW-DF2": 9.4, "RPBE": null, "ωB97M-V": 7.3}, "spread_in_decades": 2.1}, {"celsius": 400, "log10_per_second": {"r²SCAN+rVV10": 8.9, "HSE06-D3(BJ)": 8.7, "rev-vdW-DF2": 9.9, "RPBE": null, "ωB97M-V": 8.1}, "spread_in_decades": 1.8}]}]}, "notes": ["Where two minima follow each other on the path, the saddle between them wasn't located. They can differ in conformation or in bonding."], "states": {"about": "All of these are r²SCAN+rVV10's, unless a key names another method. An atom's number is its place in the cell, and a bonded neighbour is any atom within about 1.3 times the sum of the covalent radii, which at a saddle can be a mere contact. Energies count from the surface before the step, with any arriving gas far away. An imaginary wavenumber is from DFT's curvature along a direction that the optimiser's model gave, so its size is a lower limit. Stiff vibrations are the harmonic ones above 1300 cm⁻¹, of the atoms around the reacting bonds alone. A slab's gap and edges are those of the whole thin slab at its k-points, surface states and underside included, so they aren't the material's own. Where a molecule has no bound empty level, its LUMO is a state of its box. The dipole is the whole cell's, and is positive where its positive end is on top.", "in_order": [{"state": "the surface before the step", "is": "a minimum", "energy_eV": 0.0, "lengths_Å": {"H135–N166": 4.14, "Si154–O128": 3.16, "O124–H135": 0.96, "Si154–N166": 1.75}, "stiff_vibrations_per_cm": [2207, 3621, 3897], "bonded_neighbours_Å": {"O124": "H135 0.96, Al110 1.82, Al103 1.91", "O128": "H150 0.97, Al109 1.81, Al100 1.91", "H135": "O124 0.96", "Si154": "H155 1.48, O114 1.63, N157 1.74, N166 1.75", "N166": "C165 1.46, C167 1.46, Si154 1.75"}, "bader_charges_e": {"O124": -1.45, "O128": -1.5, "H135": 0.58, "Si154": 3.15, "N166": -1.5}, "gap_eV": {"r²SCAN+rVV10": 4.39, "HSE06-D3(BJ)": 4.95}, "band_edges_from_the_vacuum_eV": {"r²SCAN+rVV10": {"highest_filled": -4.96, "lowest_empty": -0.57}, "HSE06-D3(BJ)": {"highest_filled": -5.62, "lowest_empty": -0.67}}, "dipole_e_Å": 0.93}, {"state": "the path's start", "is": "a minimum", "energy_eV": 0.15, "lengths_Å": {"H135–N166": 2.08, "Si154–O128": 3.11, "O124–H135": 0.96, "Si154–N166": 1.74}}, {"state": "intermediate 1", "is": "a minimum", "energy_eV": 0.23, "lengths_Å": {"H135–N166": 2.33, "Si154–O128": 2.94, "O124–H135": 0.96, "Si154–N166": 1.73}}, {"state": "the saddle", "is": "a saddle", "energy_eV": 0.88, "lengths_Å": {"H135–N166": 1.07, "Si154–O128": 2.01, "O124–H135": 1.53, "Si154–N166": 1.95}, "angles_deg": {"O124–H135–N166": 159, "Si154–N166–H135": 102, "N166–Si154–O128": 86}, "imaginary_wavenumber_per_cm": 818, "stiff_vibrations_per_cm": [1416, 1462, 1550, 1647, 2070, 2528], "bonded_neighbours_Å": {"O124": "Al110 1.78, Al103 1.86", "O128": "H150 1.16, Al109 1.88, Al100 1.96, Si154 2.01", "H135": "N166 1.07", "Si154": "H155 1.50, O114 1.73, O128 2.01, O121 2.04, N157 1.77, N166 1.95", "N166": "H135 1.07, C167 1.47, C165 1.47, Si154 1.95"}, "bader_charges_e": {"O124": -1.55, "O128": -1.57, "H135": 0.52, "Si154": 3.16, "N166": -1.32}, "gap_eV": {"r²SCAN+rVV10": 3.67, "HSE06-D3(BJ)": 4.25}, "dipole_e_Å": 0.6, "other_bonds_since_the_reactants": "O121–Si154 formed"}, {"state": "the path's end", "is": "a minimum", "energy_eV": 0.2, "lengths_Å": {"H135–N166": 1.03, "Si154–O128": 1.8, "O124–H135": 1.73, "Si154–N166": 1.99}, "stiff_vibrations_per_cm": [1358, 1498, 1982, 3249, 3567], "bonded_neighbours_Å": {"O124": "H150 0.97, Al110 1.83, Al103 1.89", "O128": "Al109 1.80, Al100 1.90, Si154 1.80", "H135": "N166 1.03", "Si154": "H155 1.52, O114 1.77, O128 1.80, O121 2.02, N157 1.80, N166 1.99, Al100 2.62", "N166": "H135 1.03, C167 1.47, C165 1.47, Si154 1.99"}, "bader_charges_e": {"O124": -1.48, "O128": -1.69, "H135": 0.47, "Si154": 3.19, "N166": -1.25}, "gap_eV": {"r²SCAN+rVV10": 3.37, "HSE06-D3(BJ)": 3.95}, "dipole_e_Å": 0.55, "other_bonds_since_the_reactants": "O121–Si154 and O124–H150 formed, and O128–H150 parted"}, {"state": "the surface after the step", "is": "a minimum", "lengths_Å": {"Si154–O128": 1.65}, "stiff_vibrations_per_cm": [2213, 3627], "bonded_neighbours_Å": {"O124": "H150 0.97, Al110 1.80, Al103 1.86", "O128": "Si154 1.65, Al109 1.82, Al100 2.01", "Si154": "H155 1.48, O128 1.65, O114 1.66, N157 1.71"}, "bader_charges_e": {"O124": -1.5, "O128": -1.71, "Si154": 3.18}, "gap_eV": {"r²SCAN+rVV10": 4.08, "HSE06-D3(BJ)": 4.69}, "band_edges_from_the_vacuum_eV": {"r²SCAN+rVV10": {"highest_filled": -4.85, "lowest_empty": -0.77}, "HSE06-D3(BJ)": {"highest_filled": -5.51, "lowest_empty": -0.82}}, "dipole_e_Å": 0.45, "other_bonds_since_the_reactants": "O124–H150 formed, and O128–H150 parted"}, {"state": "the leaving gas", "is": "a molecule of C₂H₇N", "lengths_Å": {"H135–N166": 1.01}, "stiff_vibrations_per_cm": [1477, 3513], "bonded_neighbours_Å": {"H135": "N166 1.01", "N166": "H135 1.01, C165 1.45, C167 1.45"}, "bader_charges_e": {"H135": 0.34, "N166": -1.03}, "homo_lumo_gap_eV": {"r²SCAN+rVV10": 5.15, "HSE06-D3(BJ)": 5.6}}]}, "structures": {"about": "Positions in Å of the reacting groups and the atoms that hold them, with the vacuum along +z. The slab is periodic in its plane, so two bonded atoms may be printed a cell apart. The minima and saddles are r²SCAN+rVV10's.", "the path's start": "Al100 1.81 5.21 11.42; Al103 5.40 8.28 11.38; Al109 3.59 3.14 11.70; Al110 2.70 7.81 11.71; O114 1.63 6.74 12.74; O121 0.65 4.34 12.61; O124 4.25 7.31 12.48; O128 3.20 4.66 12.61; H135 4.33 7.27 13.44; H150 3.95 5.27 12.63; Si154 1.63 6.69 14.38; H155 1.17 5.39 14.87; N157 0.44 7.86 14.96; C165 3.85 8.17 15.48; N166 3.18 6.92 15.14; C167 3.84 5.77 15.73; H168 3.51 8.98 14.84; H169 4.93 8.06 15.32; H170 3.71 8.45 16.53; H171 3.34 4.85 15.44; H172 4.88 5.71 15.38; H173 3.87 5.83 16.83", "the saddle": "Al100 1.79 5.26 11.22; Al103 5.33 8.19 11.45; Al109 3.59 3.25 11.73; Al110 2.68 7.78 11.76; O114 1.53 6.64 12.69; O121 0.72 4.35 12.64; O124 4.18 7.16 12.48; O128 3.18 4.89 12.55; H135 3.87 6.79 13.94; H150 3.84 5.84 12.45; Si154 1.83 5.48 13.93; H155 2.16 4.17 14.59; N157 0.55 5.85 15.08; C165 2.99 7.61 15.57; N166 3.32 6.42 14.78; C167 4.17 5.50 15.55; H168 2.50 8.34 14.93; H169 3.91 8.05 15.97; H170 2.33 7.35 16.40; H171 4.45 4.67 14.91; H172 5.07 6.02 15.88; H173 3.63 5.12 16.41", "the path's end": "Al100 1.81 5.23 11.26; Al103 5.39 8.28 11.37; Al109 3.55 3.23 11.77; Al110 2.66 7.75 11.77; O114 1.57 6.60 12.70; O121 0.64 4.30 12.65; O124 4.26 7.29 12.53; O128 3.04 4.73 12.62; H135 3.96 6.58 14.08; H150 4.44 6.34 12.41; Si154 1.89 5.31 13.88; H155 2.10 4.02 14.64; N157 0.61 5.78 15.05; C165 3.08 7.38 15.68; N166 3.39 6.21 14.84; C167 4.18 5.23 15.59; H168 2.64 8.15 15.05; H169 4.00 7.76 16.13; H170 2.37 7.10 16.46; H171 4.43 4.40 14.93; H172 5.09 5.69 15.98; H173 3.59 4.84 16.42"}, "notes_on_the_results": {"doubts": ["By the path's end, O128–H150 parted too. The equation doesn't show that, and the energies include it.", "Another proposed path, which might be lower, came to nothing in DFT. The path has a hump, at which no saddle was found.", "At the path's end what is to leave is still bonded to an overfull atom (Si154–N166). No sound way on from there was found, so a higher saddle may follow."]}, "run_times": ["search for the lowest product with the learned potential PET-MAD and D3(BJ), 2 runs (173 to 183 atoms): 631 to 723 s each on 16 vCPUs (AMD EPYC, Intel Xeon).", "first guesses at the step's saddles with the learned potential PET-MAD and D3(BJ), 2 runs (173 to 183 atoms): 775 to 793 s each on 16 vCPUs (AMD EPYC).", "relaxations with a learned potential, and not DFT, 2 runs (163 to 173 atoms): 20 to 54 s each on one shared H100.", "checks of the proposed structures with the learned potential PET-MAD and D3(BJ), 3 runs (173 to 183 atoms): 94 to 211 s each on 8 vCPUs (AMD EPYC, Intel Xeon).", "r²SCAN+rVV10 relaxation in our DFT code, with the learned potential PET-MAD choosing the steps, 13 runs (154 to 173 atoms): 35 to 367 s each on 16 vCPUs (AMD EPYC, Intel Xeon).", "r²SCAN+rVV10 single point in our DFT code, with a search for lower electronic states, 17 runs (154 to 173 atoms): 46 to 156 s each on 16 vCPUs (AMD EPYC, Intel Xeon).", "r²SCAN+rVV10 relaxation of a molecule in our DFT code, with the learned potential PET-MAD choosing the steps, 3 runs (10 to 29 atoms): 24 to 43 s each on 8 vCPUs (AMD EPYC, Intel Xeon).", "r²SCAN+rVV10 single point of a molecule in our DFT code, with a search for lower electronic states, 3 runs (10 to 29 atoms): 23 to 45 s each on 8 vCPUs (AMD EPYC, Intel Xeon).", "relaxations with the learned potential PET-MAD and D3(BJ), 2 runs (163 to 173 atoms): 242 to 332 s each on 16 vCPUs (Intel Xeon).", "search for the step's paths with the learned potential PET-MAD and D3(BJ) (173 atoms): 6,090 s on 16 vCPUs (AMD EPYC).", "searches for saddles and their ends with a learned potential, and not DFT, 3 runs (173 atoms): 39 to 199 s each on one shared H100.", "turning groups about their bonds, with no energies: 3 s on 4 vCPUs (AMD EPYC).", "r²SCAN+rVV10 search for saddles and their ends in our DFT code, with the learned potential PET-MAD choosing the steps, 2 runs (173 atoms): 2,090 to 18,707 s each on 16 vCPUs (Intel Xeon).", "rev-vdW-DF2 single point in our DFT code, with a search for lower electronic states, 2 runs (163 to 173 atoms): 49 to 62 s each on 16 vCPUs (AMD EPYC, Intel Xeon).", "RPBE single point in our DFT code, with a search for lower electronic states, 2 runs (163 to 173 atoms): 66 to 73 s each on 16 vCPUs (Intel Xeon).", "HSE06-D3(BJ) single point in our DFT code, with a search for lower electronic states, 2 runs (163 to 173 atoms): 18 to 21 s each on one H100.", "ωB97M-V single point in our DFT code, with a search for lower electronic states, 2 runs (163 to 173 atoms): 26 to 31 s each on one H100.", "rev-vdW-DF2 single point of a molecule in our DFT code, with a search for lower electronic states (10 atoms): 15 s on 8 vCPUs (AMD EPYC).", "RPBE single point of a molecule in our DFT code, with a search for lower electronic states (10 atoms): 9 s on 8 vCPUs (AMD EPYC).", "HSE06-D3(BJ) single point of a molecule in our DFT code, with a search for lower electronic states (10 atoms): 57 s on 8 vCPUs (Intel Xeon).", "ωB97M-V single point of a molecule in our DFT code, with a search for lower electronic states (10 atoms): 48 s on 8 vCPUs (AMD EPYC).", "rev-vdW-DF2 single points on 3 structures in our DFT code, with a search for lower electronic states (173 atoms): 316 s on 16 vCPUs (Intel Xeon).", "RPBE single points on 3 structures in our DFT code, with a search for lower electronic states (173 atoms): 141 s on 16 vCPUs (AMD EPYC).", "HSE06-D3(BJ) single points on 3 structures in our DFT code, with a search for lower electronic states (173 atoms): 46 s on one H100.", "ωB97M-V single points on 3 structures in our DFT code, with a search for lower electronic states (173 atoms): 76 s on one H100.", "r²SCAN+rVV10 force constants by finite differences in our DFT code, 4 runs (163 to 173 atoms): 968 to 1,496 s each on 16 vCPUs (AMD EPYC, Intel Xeon).", "r²SCAN+rVV10 force constants by finite differences in our DFT code (10 atoms): 201 s on 8 vCPUs (Intel Xeon)."]}